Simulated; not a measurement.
{"formula": "Gd4PdCd", "space_group": "F-43m", "property": "electric field gradients and quadrupole couplings", "method": {"name": "r²SCAN", "program": "our DFT code", "known_error": "In our tests on 74 crystals, none a known magnet or with a U, 83 quadrupole couplings lay typically 10% from the measured ones, but small ones can be far off, and in four salts with nearly degenerate d orbitals Fe's Mössbauer splittings were mostly 1.6 to 3 times too large."}, "notes": ["The gradients are for atoms at rest. Vzz is the tensor's principal value of largest size. A coupling is the size of eQVzz/h, for the isotope's tabulated quadrupole moment Q (Stone, IAEA, INDC(NDS)-0833, 2021). A site's number counts its element's sites in the structure's order.", "Spin–orbit coupling is left out, which can move the gradients at and beside Gd. In our tests it moved some heavy elements' by next to nothing, and Bi's in Bi₂Se₃ by over half.", "The gradient at Pd is what is left of large parts that cancel. In our repeats of gradients over 0.3 × 10²¹ V/m² that passed our other checks, our DFT code's and VASP's sizes differed by over a quarter at 3 of 36 sites of Pd and 12 of 55 of Pt.", "The gradient at Gd1, Gd2 and Gd3 is less sure than the known error says: in our tests on three metals, Gd's was 0.4 to 1.6 times the measured one.", "The remaining notes are on the crystal's structure and ground state.", "r²SCAN can choose the wrong magnetic order in a metal."], "caution": "Some of these results are doubtful; see the notes after them.", "values": {"sites": {"Gd1": {"Vzz_1e21_V_per_m2": -3.86, "asymmetry": 0.08, "isotope": "155Gd", "quadrupole_coupling_size_MHz": 119, "highest_NQR_line_MHz": 59.4}, "Gd2": {"Vzz_1e21_V_per_m2": 4.0, "asymmetry": 0.08, "isotope": "155Gd", "quadrupole_coupling_size_MHz": 123, "highest_NQR_line_MHz": 61.5}, "Gd3": {"Vzz_1e21_V_per_m2": -10.3, "asymmetry": 0.07, "Vzz_axis": "along ⟨110⟩", "isotope": "155Gd", "quadrupole_coupling_size_MHz": 315, "highest_NQR_line_MHz": 158}, "Pd": {"Vzz_1e21_V_per_m2": 13.8, "asymmetry": 0.48, "isotope": "105Pd", "quadrupole_coupling_size_MHz": 220, "highest_NQR_line_MHz": 63.3}, "Cd": {"Vzz_1e21_V_per_m2": 3.09, "asymmetry": 0.72}}}, "structure": {"cell": {"a": 13.836}, "sites": [["Gd", "16e", 0.1033, 0.1033, 0.1033], ["Gd", "24f", 0.3148, 0, 0], ["Gd", "24g", 0.5593, 0.25, 0.25], ["Pd", "16e", 0.8944, 0.8944, 0.8944], ["Cd", "16e", 0.3301, 0.3301, 0.3301]], "relaxed_in": "r²SCAN", "starting_structure": "a calculated one from the Open Quantum Materials Database"}, "ground_state": {"method": "r²SCAN", "program": "our DFT code", "energy_above_hull_meV_per_atom": 7, "magnetic_order": "ferrimagnetic", "kind_of_order_is_decided_in_this_method": false}, "notes_on_the_results": {"notes": ["At Pd and Cd, a coarser mesh of k-points may change the gradient by up to a quarter, or by 0.04 × 10²¹ V/m² where it is small.", "The gradients are those of the magnetic state, whose order, uneven filling of the orbitals or slight distortion can give a site a gradient or an asymmetry that the structure's symmetry forbids. Where it makes a site's atoms differ, the largest is given. Vzz runs from −3.86 to −2.77 at Gd1, from −3.78 to +4.00 at Gd2, from −10.3 to −8.1 at Gd3, from +11.6 to +13.8 at Pd and from −2.35 to +3.09 at Cd. An NQR line leaves out the hyperfine field of that order, which would split it.", "The remaining notes are on the crystal's structure and ground state.", "The magnetic order is undecided, since the lowest states are too close to rank with confidence. Its opposed Gd moments are equal, as in an antiferromagnet, and it counts as ferrimagnetic only because the cell that was calculated lacks the symmetry that relates their sites in the structure that is given.", "In its magnetic order, a distortion strains the crystal by up to 0.6% and shifts atoms by up to 0.06 Å, which is averaged out in the structure that is given."]}, "run_times": {"this_property": ["Our DFT code, r²SCAN single point with electric field gradients, 2 runs (24 atoms, spin-polarised): 24 min (5×5×5 k-mesh) and 1.8 h (300 k-points) on 16 vCPUs (Intel Xeon)."]}}